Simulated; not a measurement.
{"formula": "Ce(HSeO3)(SeO3)", "space_group": "Pca2_1", "property": "relaxed structure and formation energy", "method": {"name": "r²SCAN+rVV10", "program": "dft", "known_error": "On layered crystals in our tests, it missed measured formation enthalpies by 0.08 eV per atom and volumes by 1.9% on average. Its competing phases and elements may have used any of our builds. Put on one zero, their energies agreed within 0.13 meV per atom in nine of ten, but about one magnetic run in fifty ended in another state."}, "notes": ["DFT took every step of the relaxation. No distortion of lower symmetry was looked for, except any that an order of spins or orbitals brings, so the crystal may be unstable against one.", "The hull is built from a list of measured and predicted phases of these elements, in the same method. Most of those were relaxed by a learned potential and then loosely by DFT, which in a few left the potential's cell as it was.", "A label such as Ce1 counts that element's sites, in the structure's order.", "The formation energy is relative to fcc Ce, H₂ molecules, trigonal Se and O₂ molecules.", "Our list of phases has no other structure of this formula, so none was compared.", "r²SCAN leaves the 4f electron of trivalent Ce at the Fermi level, which can make an insulator a metal. A partly filled 4f shell has several states in r²SCAN, and a calculation can end in one that is up to 0.1 eV per atom above the lowest.", "r²SCAN+rVV10 can choose the wrong magnetic order, or give one to a crystal that really has none.", "The moment on Ce is the spin alone, without the orbital moment, which opposes the spin and is usually larger."], "caution": "Some of these results are doubtful; see the notes after them.", "structure": {"cell": {"a": 8.368, "b": 7.077, "c": 18.732}, "sites": [["Ce", "4a", 0.0523, 0.0881, 0], ["Ce", "4a", 0.1535, 0.5856, 0.0881], ["H", "4a", 0.0873, 0.2715, 0.8011], ["H", "4a", 0.1677, 0.2147, 0.2915], ["Se", "4a", 0.0959, 0.4299, 0.4445], ["Se", "4a", 0.1283, 0.5567, 0.7396], ["Se", "4a", 0.1722, 0.9245, 0.3464], ["Se", "4a", 0.1931, 0.0644, 0.642], ["O", "4a", 0.0019, 0.1844, 0.8636], ["O", "4a", 0.0049, 0.1313, 0.6227], ["O", "4a", 0.0241, 0.7389, 0.9814], ["O", "4a", 0.0788, 0.5943, 0.5127], ["O", "4a", 0.0819, 0.5332, 0.6526], ["O", "4a", 0.0823, 0.1356, 0.3134], ["O", "4a", 0.1668, 0.3159, 0.7628], ["O", "4a", 0.1873, 0.2359, 0.1066], ["O", "4a", 0.1835, 0.6285, 0.2284], ["O", "4a", 0.2125, 0.9827, 0.4313], ["O", "4a", 0.2117, 0.9044, 0.5722], ["O", "4a", 0.215, 0.3671, 0.964]], "relaxed_in": "r²SCAN+rVV10", "before_relaxation": {"source": "a calculated one from the Materials Project", "space_group": "Pca2_1", "cell": {"a": 8.483, "b": 7.154, "c": 19.6}, "sites": [["Ce", "4a", 0.0547, 0.0876, 0], ["Ce", "4a", 0.1541, 0.5855, 0.0877], ["H", "4a", 0.0801, 0.2805, 0.797], ["H", "4a", 0.1797, 0.2135, 0.2946], ["Se", "4a", 0.0938, 0.4285, 0.4491], ["Se", "4a", 0.125, 0.5624, 0.7346], ["Se", "4a", 0.1728, 0.9243, 0.3503], ["Se", "4a", 0.1934, 0.0679, 0.6379], ["O", "4a", 0.0027, 0.1828, 0.8634], ["O", "4a", 0.0056, 0.1356, 0.6185], ["O", "4a", 0.0303, 0.7382, 0.984], ["O", "4a", 0.0764, 0.5949, 0.5147], ["O", "4a", 0.0823, 0.5291, 0.6503], ["O", "4a", 0.0912, 0.1376, 0.3152], ["O", "4a", 0.1633, 0.3225, 0.7627], ["O", "4a", 0.1825, 0.236, 0.1039], ["O", "4a", 0.1876, 0.6351, 0.2246], ["O", "4a", 0.2086, 0.983, 0.4333], ["O", "4a", 0.2113, 0.9045, 0.5709], ["O", "4a", 0.2178, 0.3637, 0.9687]]}}, "values": {"formation_energy_eV_per_atom": -1.712, "energy_above_hull_meV_per_atom": 30, "cohesive_energy_eV_per_atom": 4.63, "band_gap_eV": 0.95, "gap_is_direct": true, "least_direct_gap_eV": 0.95, "density_g_per_cm3": 4.73, "volume_Å3_per_atom": 13.87, "magnetic_order": "ferrimagnetic", "kind_of_order_is_decided_in_this_method": false, "net_moment_μB_per_formula_unit": 0.5, "dimensions_of_bonding": 2, "is_polar": true, "nearest_neighbours_Å": {"H–O": 1.0, "Se–O": 1.67, "Ce–O": 2.46}, "neighbours": {"Ce1 and Ce2": "10 O at 2.46 to 2.84 Å", "H1 and H2": "1 O at 1.00 to 1.03 Å, facing 1 O at 1.50 to 1.65 Å (O–H···O 167 to 169°)", "Se1, Se2, Se3 and Se4": "3 O at 1.67 to 1.79 Å [SeO₃ trigonal pyramid]", "O1": "1 H at 1.50 Å (bonded to another atom), 1 Se at 1.68 Å and 1 Ce at 2.68 Å", "O2 and O12": "1 Se at 1.68 Å and 2 Ce (1 at 2.49 and 1 at 2.81 to 2.84 Å)", "O3, O5, O8 and O10": "1 Se at 1.68 to 1.71 Å and 2 Ce at 2.46 to 2.61 Å", "O4 and O11": "1 Se at 1.73 to 1.74 Å and 3 Ce at 2.51 to 2.72 Å", "O6 and O7": "1 H at 1.00 to 1.03 Å and 1 Se at 1.78 to 1.79 Å", "O9": "1 Se at 1.67 Å and 1 Ce at 2.66 Å"}, "shortest_distances_of_other_pairs_Å": {"Ce–Ce": 3.98}, "lowest_mixture_of_other_formulas": [{"formula": "Ce(SeO3)2", "space_group": "P2_1/c", "share_of_atoms": 0.787, "formation_energy_eV_per_atom": -1.829, "structure_is_from": "the Materials Project"}, {"formula": "H2O", "space_group": "R-3", "share_of_atoms": 0.15, "formation_energy_eV_per_atom": -1.067, "structure_is_from": "the Materials Project"}, {"formula": "CeO2", "space_group": "Fm-3m", "share_of_atoms": 0.037, "formation_energy_eV_per_atom": -3.771, "structure_is_from": "the Materials Project"}, {"formula": "Se", "share_of_atoms": 0.025}], "energy_above_that_mixture_meV_per_atom": 30}, "notes_on_the_results": {"notes": ["Through its 10 O, each Ce shares faces with 2 Ce, edges with 3 Ce and 3 Se, and corners with 4 Se. Through their 3 O, Se1 and Se4 each share edges with 2 Ce, and corners with 3 Ce. Through their 3 O, Se2 and Se3 each share an edge with 1 Ce, and a corner with 1 Ce.", "The strongest bonds, judged by their lengths, form layers, and the shortest contact between those is H–O at 1.50 Å. Between atoms other than H it is O–O at 2.52 Å.", "The relaxed crystal is itself among the listed phases, one from the Materials Project, and the Materials Project or the COD lists a sample in its space group.", "The magnetic order is undecided, since the lowest states are too close to rank with confidence.", "The band gap is direct, at the zone-boundary point k = (0, 0, 0.5). Both edges of the gap belong to the majority spin. The valence bands are as high at the zone-boundary point k = (0.5, 0, 0), to within 0.01 eV. Here k is in the reciprocal axes of the conventional cell.", "Beside the open 4f shell of trivalent Ce, the gap in r²SCAN+rVV10 usually opens at the 4f levels, and one of this size was typically a third of HSE06's in our tests."]}, "run_times": {"relaxation_and_ground_state": ["The learned potential PET-MAD, first guess at the structure, which DFT may not use (80 atoms): 48 s on 4 vCPUs (Intel Xeon).", "r²SCAN+rVV10 single point, 6 runs (80 atoms, spin-polarised): from 19 min (12 k-points) to 1.7 h (64 k-points) on 32 vCPUs (Intel Xeon), summing to 4.3 h.", "r²SCAN+rVV10 single point, 17 runs (spin-polarised): from 5.7 min (80 atoms, 16 k-points, light settings) to 80 min (80 atoms, 64 k-points) on 16 vCPUs, summing to 6.3 h.", "r²SCAN+rVV10 relaxation, with its SCF unconverged, 4 runs (80 atoms, spin-polarised): from 14 min (8 k-points) to 73 min (40 k-points) on 16 vCPUs, summing to 3.5 h.", "r²SCAN+rVV10 relaxation, unfinished, 2 runs (80 atoms, spin-polarised): 5.0 h (18 k-points) and 5.0 h (40 k-points) on 32 vCPUs (Intel Xeon).", "r²SCAN+rVV10 relaxation, 2 runs (80 atoms, spin-polarised): 43 min (8 k-points, 8 steps) and 3.6 h (40 k-points, 6 steps) on 32 vCPUs (Intel Xeon).", "r²SCAN+rVV10 relaxation, 2 runs (80 atoms, spin-polarised): 60 min (40 k-points, 2 steps) and 1.9 h (18 k-points, 14 steps) on 16 vCPUs (Intel Xeon).", "r²SCAN+rVV10 single point, with its SCF unconverged, 4 runs (80 atoms, spin-polarised): from 12 min (18 k-points, light settings) to 1.7 h (64 k-points) on 16 vCPUs, summing to 2.9 h.", "r²SCAN+rVV10 single point, 25 runs (80 atoms, 18 k-points, light settings): from 68 s to 5.8 min (spin-polarised) on 16 vCPUs, summing to 83 min.", "r²SCAN+rVV10 relaxation, 2 runs (80 atoms, 40 k-points, spin-polarised): 6.4 min (7 steps) and 18 min (8 steps) on 16 vCPUs.", "r²SCAN+rVV10 single point with band energies, 2 runs (80 atoms, 40 k-points, spin-polarised): 5.9 min (bands at 82 k-points) and 14 min (bands at 29 k-points) on 16 vCPUs.", "Together these used 877 vCPU-hours."]}}